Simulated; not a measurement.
{"formula": "MoTe2", "space_group": "P6_3/mmc", "property": "point defect", "of": {"defect": "Mo on Te's site"}, "method": {"name": "HSE06 supercell at one k-point, with the atoms relaxed from where r²SCAN+rVV10 left them after a search in PBEsol, and corrected for its size, with r²SCAN+rVV10's changes of energy in a larger supercell of 114 atoms", "program": "VASP 6.6.1, with our DFT code for the band gap and the permittivities, and pydefect 0.10.1 for the correction", "known_error": "This sort of defect wasn't checked systematically, but donors' levels deeper than 0.1 eV were 0.3 eV from measured ones on average, and anion vacancies' 0.5 eV; those tests had no larger supercell and no relaxation in the hybrid."}, "notes": ["Charges from +2 to −2 were calculated, in a supercell of 54 atoms whose images lie 10.6 Å apart. There, at one mean-value k-point, away from Γ, VASP relaxed 19 defect structures with PBEsol, and then, with r²SCAN+rVV10, the best at each charge that the defect held. A relaxation stops, often at its first step in the second functional, once it is predicted to gain under 4 meV more in the first or 8 meV in the second, and that gain is counted. One that runs out of steps may have up to 50 meV left. The size correction (after Kumagai and Oba) uses a static permittivity of 9 to 20 by axis.", "Each charge's spin was chosen in PBEsol, at a k-point that splits degenerate levels, so a higher one may be the true one. An electron that might trap itself beside it wasn't sought. Only the nearest neighbours are listed, so longer bonds may be left out.", "The remaining notes are on the crystal's structure and ground state.", "Without spin–orbit coupling, a narrow gap in r²SCAN+rVV10 of a compound of Sb, Te, Hg or Tl can be too wide as well as too narrow."], "caution": "Some of these results are doubtful; see the notes after them.", "values": {"host_band_gap_eV": 1.21, "stable_charges": [1, 0, -1], "further_charges_may_be_stable": true, "transition_levels": [{"charges": "+1/0", "above_valence_band_eV": 0.49, "below_conduction_band_eV": 0.72}, {"charges": "0/-1", "above_valence_band_eV": 0.61, "below_conduction_band_eV": 0.6}], "capture_of_a_carrier": {"charge_before": -1, "captures": "hole", "zero_phonon_line_eV": 0.61, "relaxation_energy_eV": 0.17, "mean_phonon_energy_meV": 17, "huang_rhys_factor": 10.0, "classical_barrier_to_nonradiative_capture_eV": 0.29, "emission_peak_if_radiative_eV": 0.44, "emission_width_at_300_K_eV": 0.22}}, "structure": {"cell": {"a": 3.542, "c": 14.18}, "sites": [["Mo", "2c", "1/3", "2/3", 0.25], ["Te", "4f", "1/3", "2/3", 0.6234]], "relaxed_in": "r²SCAN+rVV10", "starting_structure": "a measured one from the Crystallography Open Database"}, "ground_state": {"method": "r²SCAN+rVV10", "program": "our DFT code", "energy_above_hull_meV_per_atom": 0, "magnetic_order": "none"}, "notes_on_the_results": {"notes": ["VASP then relaxed the perfect cell and five of the defect's structures in HSE06, on the same lattice but without dispersion forces. The perfect cell's atoms moved by up to 0.02 Å, which gained 0.18 eV, and the defect's structures were given the same moves beforehand. The valence-band top is the perfect cell's highest level, moved by r²SCAN's step from its k-point to the true top. The gap of 1.21 eV is HSE06's by our DFT code on r²SCAN's structure, plus the 0.02 eV by which relaxing widened it at the cell's k-point. These values leave out spin–orbit coupling, which narrows the ground state's gap by 0.02 eV.", "A carrier is widely spread in the hybrid. In so small a cell its exchange with itself and the size correction then make its level too deep, so that isn't settled.", "A charge of −2 isn't counted, since its last carriers are probably the band's own, which only so small a cell holds near the defect.", "With r²SCAN+rVV10, VASP also relaxed the states that are stable or nearly so in a larger supercell, of 114 atoms whose images lie 15.4 Å apart, and corrected them likewise. That changed their energies by −0.13 eV at +1, −0.04 eV at 0, −0.11 eV at −1 and −0.17 eV at −2. HSE06 wasn't run in that cell, and its energies at those charges are given the same changes.", "As the Fermi level rises through the gap, the defect's charge seems to go from +1 to 0, then −1, then −2. (+1/0) lies 0.49 eV above the valence-band top and 0.72 eV below the conduction-band bottom. (0/−1) lies 0.61 eV above the valence-band top and 0.60 eV below the conduction-band bottom. (−1/−2) isn't settled, and came out 1.20 eV above the valence-band top and 0.01 eV below the conduction-band bottom.", "Counting from the valence-band top, the study from r²SCAN+rVV10's energies, in HSE06's gap of 1.19 eV on r²SCAN's structure, has (+1/0) at 0.51 eV; (0/−1) at 0.66 eV.", "At a charge of 0, with two unpaired electrons and 36% of the atoms' spin on one Mo, it has 3 Mo at 2.47 to 2.85 Å and 2 Te at 2.90 to 3.00 Å, where Te had 3 Mo at 2.70 Å, and lies 0.8 Å off the site. At a charge of −1, with one unpaired electron and 39% of the atoms' spin on one Mo, it has 3 Mo at 2.41 to 2.89 Å and 3 Te at 2.93 Å, where Te had 3 Mo at 2.70 Å, and lies 1.0 Å off the site. At a charge of +1, with one unpaired electron and 42% of the atoms' spin on two Mo, it has 3 Mo at 2.53 to 2.57 Å and 1 Te at 2.68 Å, where Te had 3 Mo at 2.70 Å, and lies 0.7 Å off the site. At a charge of −2, with two unpaired electrons and 32% of the atoms' spin on one Mo, it has 3 Mo at 2.44 to 2.92 Å and 3 Te at 2.90 to 2.95 Å, where Te had 3 Mo at 2.70 Å, and lies 0.9 Å off the site.", "At a charge of +2 it can rearrange, but the best such structure that was found misses being stable by 0.21 eV where it comes nearest: it has 3 Mo at 2.45 Å, where Te had 3 Mo at 2.70 Å.", "The defect's own relaxation in HSE06 gained 0.00 eV at +2, 0.21 eV at +1, 0.01 eV at 0, 0.01 eV at −1 and 0.01 eV at −2. At a charge of −2 a carrier has a wide orbital, which in so small a cell gains up to 0.09 eV too much by exchange with itself, so it may be bound that much less.", "At a charge of −1 the defect can capture a hole from the valence-band top, which frees 0.61 eV. The atoms then move, by 3.1 amu^½ Å in mass-weighted distance, and give 0.17 eV to phonons, so the emission peaks at 0.44 eV. By the forces that set off that motion, the phonons' mean energy is 17 meV, and so the Huang–Rhys factor is 10. That makes the band 0.12 eV wide at half its height in the cold, and 0.22 eV at 300 K. The two states' parabolas cross 0.29 eV up, which is the classical barrier to capture without light. Any error in HSE06's gap passes into these energies. Stiff modes rule the phonons' mean energy, so the Huang–Rhys factor is a lower bound. In our one test, HSE06 put the emission of C in GaN 0.6 eV too low.", "Where Mo has a partly filled d or f shell, its levels are less sure, since its starting structures and spins are r²SCAN's, and a hybrid too can misplace such a shell. That near the conduction-band bottom, and at so high a charge, (−1/−2) may not lie in the gap at all, given the error of the correction for the cell's size.", "The charge 0 is stable by only 0.06 eV, which is within this method's error, so it may not be stable at all."]}, "run_times": {"this_property": ["Our DFT code, r²SCAN single point, 2 runs (6 atoms): 9 s (363 k-points) and 11 s (98 k-points) on 4 vCPUs.", "Our DFT code, r²SCAN single point with band energies, 3 runs (6 atoms): from 5 s (243 k-points, bands at 14 k-points) to 10 s (243 k-points, bands at 91 k-points) on 4 vCPUs, summing to 21 s.", "Our DFT code, HSE06 single point with band energies (6 atoms, 128 k-points, bands at 3 k-points): 39 s on 16 vCPUs (AMD EPYC).", "Our DFT code, HSE06 single point (6 atoms, 128 k-points): 21 s on 16 vCPUs (AMD EPYC).", "Our DFT code, r²SCAN DFPT Γ-point phonons, permittivity and Born charges with their ground state (6 atoms, 243 k-points, 243-point k-mesh for the density and further k-points of its own for the field's response): 24 s on 16 vCPUs (AMD EPYC).", "pydefect, finite-size charge corrections, 29 runs: 2 to 4 s each on 4 vCPUs, summing to 75 s.", "Its runs, timed or not, include those on the perfect crystal, and the semilocal search for the defect's structures."]}}